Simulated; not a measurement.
{"material": "amorphous SiO₂/largely crystalline HfO₂ with an oxide layer of 75% Mg and 25% W", "family": "dipole layers between amorphous silica and largely crystalline hafnia", "design": {"dopant": "Mg", "codopant": "W", "share": 25}, "added_cations_1e14_per_cm2": {"Mg": 5.44, "W": 1.81}, "method": "Learned potentials made this structure. NEP89 quenched the two films, and PET-MAD relaxed them, and then, with every mass set to 25 u, melted the middle of the stack at 5000 K, held it at 3200 K for 4.5 ps, cooled it to 1400 K in 9 ps and then to 100 K, and relaxed it. r²SCAN at 500 eV (PAW, Γ point, dipole correction) then relaxed it for up to 12 steps, towards 0.12 eV/Å. Atoms tagged 0 stayed where the potentials put them, and those tagged 2 moved as one body. The undoped stacks' and crystalline oxides' values were calculated beforehand in the DFT code, with the same PAW files. A threshold shift is the vacuum step of a blank, which is the same stack with a layer of HfO₂, less this stack's.", "check_against_measurements": "This method missed its check: for six elements, differences between mean shifts were 0.32 V off, where 0.25 was allowed and predicting no change gives 0.44. That supports a large change's direction, and not its size. The other quantities are unchecked. No measured shift was compared for W.", "limits": "There is no silicon channel, gate metal or fixed charge, and the layer was put at the interface by hand. The potentials have no explicit long-range electrostatics. PET-MAD's energies favour large dipoles more than r²SCAN's do, so it probably exaggerates differences between layers. The slab's free faces can set its gap. The melt's height is fixed by an assumed volume for each oxide, which the added thickness mostly repeats.", "note": "This is one small glass. Its step scatters from glass to glass by 0.6 to 1.2 V, depending on the layer, so only the mean of many is a prediction. A state's shares are as the DFT code divides it among the atoms, and another division would give other shares.", "zero_of_the_shifts": "The blank only adds HfO₂ to HfO₂, which should shift nothing, yet its vacuum step lies 0.26 ± 0.05 V from that of the stack with no layer, for an unknown cause. So the zero of these shifts is unsure by about that much, and those from the blank were mostly more negative than the measured ones. This layer's mean shift is negative from the blank and positive from the stack with no layer, so the calculation doesn't show which way it moves a threshold.", "threshold_shift_of_all_cells_V": {"mean": -0.252, "standard_error": 0.067, "cells": 127, "mean_from_the_stack_with_no_layer": 0.016}, "r2SCAN": {"vacuum_step_hafnia_less_silica_eV": -0.791, "slab_gap_eV": 2.417, "highest_filled_state_shares": {"O": 0.96, "Si": 0.0, "Hf": 0.04, "Mg": 0.0, "W": 0.0}, "lowest_empty_state_shares": {"O": 0.39, "Si": 0.01, "Hf": 0.04, "Mg": 0.0, "W": 0.56}, "threshold_shift_V": -0.849, "largest_force_left_eV_per_angstrom": 0.074, "dopants": {"Mg": {"effective_coordination_number": 3.91, "oxygen_bond_angstrom": 1.983, "share_of_its_oxygens_on_Si": 0.53, "share_of_its_oxygens_on_Hf": 0.53}, "W": {"effective_coordination_number": 4.9, "oxygen_bond_angstrom": 1.861, "share_of_its_oxygens_on_Si": 0.09, "share_of_its_oxygens_on_Hf": 0.64}}, "Si_O_Si_bridges": 41, "oxygens_on_one_Si": 14, "O_O_bonds": 0}, "HSE06_on_that_structure": {"vacuum_step_hafnia_less_silica_eV": -0.856, "slab_gap_eV": 3.503}, "structure_from_the_learned_potentials": {"cell_angstrom": [10.5, 10.5, 29.0], "elements": "O O Si O Si O Si O O O O Si O Si O O Si O O O O O O Si O O O O Si O O O Si Si Si O O Si O O Si O Si O O Si Si O O Si O Si Si O Si Si O O O O O O O O O O O Si O O Si Si O O Hf Hf O O O Hf Hf O O O O Hf Hf O Hf O Hf Hf O O O O O O O Hf Hf O O O O O O O O O Hf Hf O O O Hf Hf O O Hf O Hf O O O O Hf O Hf Hf O Hf Hf O O O O O Hf O Hf O O O O O O O Mg O Mg O Mg O O Mg Mg O O Mg O O W W", "tags": "00001100111011010101000000110000100001011011001110101111010001100100101011122122111212212221211121221111211112211212122221222111222112221212122111111111111111111111", "positions_angstrom": [[2.664, 7.051, 7.61], [5.564, 3.476, 8.082], [6.219, 0.589, 7.112], [2.446, 10.055, 9.022], [4.155, 4.089, 11.854], [4.335, 10.223, 11.711], [6.163, 3.412, 6.581], [1.375, 8.033, 5.577], [6.703, 10.102, 10.393], [6.908, 6.584, 10.24], [4.505, 5.716, 17.469], [8.824, 4.387, 7.399], [4.887, 5.602, 11.899], [6.968, 10.239, 14.562], [7.292, 1.156, 8.224], [10.308, 2.816, 12.223], [5.41, 6.345, 6.088], [4.228, 7.123, 9.944], [6.736, 7.254, 5.778], [0.634, 9.436, 13.704], [0.376, 8.959, 7.829], [8.032, 5.595, 8.079], [9.531, 3.603, 8.639], [0.558, 3.048, 8.661], [3.46, 4.846, 8.66], [6.916, 9.828, 6.377], [4.898, 3.369, 13.08], [6.784, 10.196, 12.969], [0.179, 8.973, 6.23], [4.008, 6.889, 5.394], [3.392, 2.081, 8.682], [5.607, 4.732, 5.764], [1.384, 2.753, 11.695], [7.649, 8.38, 6.569], [3.836, 6.4, 8.537], [9.908, 4.815, 6.258], [5.872, 1.86, 6.114], [10.288, 9.363, 12.294], [5.21, 6.528, 7.686], [0.569, 9.167, 10.824], [0.028, 2.007, 16.384], [7.77, 8.082, 8.179], [5.463, 6.813, 10.96], [9.541, 7.385, 9.662], [9.162, 8.438, 5.931], [3.307, 0.58, 8.059], [8.076, 6.84, 9.113], [9.389, 7.98, 12.438], [9.126, 10.094, 9.413], [0.934, 4.253, 6.153], [2.536, 3.958, 11.935], [4.21, 3.451, 8.945], [7.835, 0.547, 9.649], [8.46, 10.494, 15.176], [10.207, 8.896, 9.334], [5.824, 9.758, 11.716], [0.987, 2.714, 5.531], [4.692, 3.438, 10.487], [1.383, 4.032, 7.682], [1.86, 5.415, 5.52], [4.829, 0.07, 7.808], [1.18, 2.954, 10.104], [8.28, 1.773, 10.64], [2.594, 0.757, 6.604], [7.766, 3.491, 6.6], [1.17, 8.45, 16.832], [0.278, 0.039, 5.724], [2.464, 6.873, 5.99], [5.688, 8.046, 12.043], [0.528, 1.597, 7.913], [8.992, 1.814, 12.124], [1.073, 1.298, 6.383], [9.672, 2.851, 15.287], [1.171, 3.045, 16.807], [0.749, 5.163, 19.242], [2.453, 8.747, 23.186], [0.983, 8.75, 21.792], [4.176, 8.721, 17.529], [8.954, 8.758, 21.585], [2.455, 1.745, 23.185], [0.394, 8.703, 18.932], [9.052, 7.733, 14.935], [6.54, 3.002, 17.334], [1.307, 10.498, 23.606], [2.12, 9.484, 19.264], [2.454, 5.243, 23.183], [10.371, 3.496, 22.07], [7.406, 1.247, 19.206], [7.708, 5.248, 23.17], [3.752, 6.996, 23.556], [5.117, 6.997, 22.08], [5.569, 1.796, 18.979], [3.751, 10.496, 23.561], [1.824, 2.92, 14.2], [10.162, 10.448, 19.757], [7.105, 5.763, 17.082], [8.954, 1.747, 21.588], [9.305, 1.721, 17.416], [0.986, 5.246, 21.787], [5.115, 10.497, 22.082], [3.976, 5.328, 19.426], [5.02, 0.013, 19.915], [5.054, 3.576, 19.786], [4.842, 7.081, 19.962], [3.7, 8.751, 21.6], [4.247, 1.195, 17.546], [7.949, 5.542, 12.781], [10.192, 5.483, 17.635], [3.384, 0.688, 14.832], [6.229, 8.748, 21.786], [5.118, 3.496, 22.08], [10.164, 9.309, 15.661], [2.448, 4.068, 18.954], [6.232, 1.745, 21.793], [10.255, 3.453, 19.859], [10.373, 6.997, 22.068], [3.944, 8.896, 19.51], [9.004, 7.0, 23.538], [6.561, 10.495, 23.604], [7.706, 8.748, 23.172], [8.957, 5.249, 21.585], [0.793, 4.352, 15.01], [1.307, 3.497, 23.606], [9.003, 0.0, 23.548], [3.703, 1.744, 21.599], [2.368, 6.634, 18.731], [4.443, 10.13, 16.046], [1.901, 1.257, 12.036], [7.709, 1.746, 23.176], [10.369, 0.0, 22.073], [3.752, 3.493, 23.556], [8.848, 6.57, 16.764], [9.24, 1.676, 19.504], [6.232, 5.248, 21.786], [6.562, 3.501, 23.601], [1.31, 6.994, 23.601], [6.922, 3.933, 15.055], [9.002, 3.499, 23.541], [2.822, 7.245, 16.678], [3.703, 5.243, 21.599], [7.683, 2.287, 15.859], [0.985, 1.748, 21.791], [6.563, 6.999, 23.599], [0.616, 0.616, 15.819], [3.554, 8.338, 15.139], [9.36, 5.412, 15.126], [0.345, 5.587, 13.159], [2.002, 5.718, 15.694], [5.042, 7.693, 14.062], [0.023, 7.004, 19.907], [2.991, 2.826, 17.454], [9.284, 8.488, 17.431], [1.649, 0.803, 13.984], [6.164, 0.979, 15.326], [5.33, 5.942, 14.921], [6.818, 3.866, 13.123], [2.618, 10.341, 10.864], [6.08, 9.015, 15.151], [9.494, 0.26, 12.308], [3.792, 2.554, 14.433], [4.259, 3.59, 16.054], [7.934, 2.293, 13.229], [5.652, 4.813, 16.246], [9.31, 6.408, 13.479]]}, "structure_after_r2SCAN": {"cell_angstrom": [10.5, 10.5, 29.0], "elements": "O O Si O Si O Si O O O O Si O Si O O Si O O O O O O Si O O O O Si O O O Si Si Si O O Si O O Si O Si O O Si Si O O Si O Si Si O Si Si O O O O O O O O O O O Si O O Si Si O O Hf Hf O O O Hf Hf O O O O Hf Hf O Hf O Hf Hf O O O O O O O Hf Hf O O O O O O O O O Hf Hf O O O Hf Hf O O Hf O Hf O O O O Hf O Hf Hf O Hf Hf O O O O O Hf O Hf O O O O O O O Mg O Mg O Mg O O Mg Mg O O Mg O O W W", "tags": "00001100111011010101000000110000100001011011001110101111010001100100101011122122111212212221211121221111211112211212122221222111222112221212122111111111111111111111", "positions_angstrom": [[2.664, 7.051, 7.61], [5.564, 3.476, 8.082], [6.219, 0.589, 7.112], [2.446, 10.055, 9.022], [4.17, 4.077, 11.832], [4.342, 10.224, 11.68], [6.163, 3.412, 6.581], [1.375, 8.033, 5.577], [6.705, 10.075, 10.362], [6.911, 6.588, 10.226], [4.535, 5.728, 17.412], [8.824, 4.387, 7.399], [4.907, 5.584, 11.863], [6.968, 10.229, 14.526], [7.292, 1.156, 8.224], [10.302, 2.789, 12.211], [5.41, 6.345, 6.088], [4.224, 7.128, 9.938], [6.736, 7.254, 5.778], [0.656, 9.416, 13.655], [0.376, 8.959, 7.829], [8.032, 5.595, 8.079], [9.531, 3.603, 8.639], [0.558, 3.048, 8.661], [3.46, 4.846, 8.66], [6.916, 9.828, 6.377], [4.91, 3.345, 13.048], [6.782, 10.191, 12.932], [0.179, 8.973, 6.23], [4.008, 6.889, 5.394], [3.392, 2.081, 8.682], [5.607, 4.732, 5.764], [1.389, 2.757, 11.704], [7.649, 8.38, 6.569], [3.836, 6.4, 8.537], [9.908, 4.815, 6.258], [5.872, 1.86, 6.114], [10.294, 9.344, 12.262], [5.21, 6.528, 7.686], [0.578, 9.158, 10.799], [0.028, 2.023, 16.319], [7.77, 8.082, 8.179], [5.468, 6.812, 10.942], [9.553, 7.374, 9.644], [9.162, 8.438, 5.931], [3.307, 0.58, 8.059], [8.085, 6.84, 9.108], [9.392, 7.967, 12.385], [9.13, 10.088, 9.405], [0.934, 4.253, 6.153], [2.552, 3.969, 11.892], [4.21, 3.451, 8.945], [7.836, 0.532, 9.641], [8.46, 10.482, 15.124], [10.21, 8.891, 9.328], [5.825, 9.745, 11.687], [0.987, 2.714, 5.531], [4.713, 3.413, 10.475], [1.383, 4.032, 7.682], [1.86, 5.415, 5.52], [4.829, 0.07, 7.808], [1.169, 2.961, 10.107], [8.272, 1.756, 10.633], [2.594, 0.757, 6.604], [7.766, 3.491, 6.6], [1.142, 8.439, 16.775], [0.278, 0.039, 5.724], [2.464, 6.873, 5.99], [5.679, 8.045, 12.019], [0.528, 1.597, 7.913], [8.992, 1.786, 12.112], [1.073, 1.298, 6.383], [9.686, 2.854, 15.207], [1.191, 3.047, 16.722], [0.736, 5.217, 19.201], [2.406, 8.829, 23.109], [0.935, 8.832, 21.715], [4.16, 8.744, 17.473], [8.906, 8.84, 21.508], [2.408, 1.827, 23.108], [0.312, 8.784, 18.884], [9.078, 7.725, 14.872], [6.531, 3.04, 17.251], [1.26, 10.58, 23.529], [2.073, 9.492, 19.156], [2.407, 5.325, 23.106], [10.324, 3.578, 21.993], [7.386, 1.31, 19.121], [7.66, 5.331, 23.093], [3.705, 7.078, 23.478], [5.07, 7.08, 22.003], [5.547, 1.842, 18.93], [3.704, 10.578, 23.484], [1.823, 2.918, 14.099], [10.139, 10.543, 19.701], [7.122, 5.769, 17.013], [8.907, 1.83, 21.511], [9.305, 1.764, 17.356], [0.938, 5.328, 21.71], [5.068, 10.579, 22.005], [3.971, 5.386, 19.361], [4.987, 0.07, 19.847], [5.035, 3.627, 19.718], [4.81, 7.148, 19.892], [3.652, 8.833, 21.522], [4.252, 1.222, 17.487], [7.97, 5.519, 12.736], [10.195, 5.498, 17.576], [3.365, 0.681, 14.797], [6.182, 8.831, 21.709], [5.071, 3.578, 22.002], [10.167, 9.31, 15.604], [2.429, 4.119, 18.9], [6.184, 1.828, 21.716], [10.215, 3.53, 19.791], [10.325, 7.08, 21.991], [3.91, 8.953, 19.444], [8.957, 7.083, 23.461], [6.514, 10.577, 23.527], [7.659, 8.831, 23.094], [8.91, 5.332, 21.508], [0.815, 4.36, 14.94], [1.26, 3.58, 23.529], [8.955, 0.082, 23.471], [3.656, 1.826, 21.522], [2.38, 6.653, 18.662], [4.442, 10.135, 15.995], [1.908, 1.255, 12.008], [7.662, 1.828, 23.098], [10.322, 0.082, 21.996], [3.704, 3.575, 23.478], [8.851, 6.587, 16.715], [9.21, 1.756, 19.441], [6.184, 5.331, 21.708], [6.515, 3.583, 23.524], [1.262, 7.077, 23.524], [6.942, 3.936, 14.989], [8.955, 3.581, 23.464], [2.803, 7.26, 16.637], [3.656, 5.326, 21.522], [7.69, 2.294, 15.782], [0.938, 1.831, 21.713], [6.516, 7.081, 23.522], [0.605, 0.62, 15.769], [3.545, 8.347, 15.09], [9.399, 5.419, 15.074], [0.372, 5.582, 13.084], [2.022, 5.715, 15.633], [5.037, 7.676, 14.045], [0.015, 7.072, 19.833], [2.99, 2.864, 17.422], [9.256, 8.523, 17.365], [1.64, 0.794, 13.943], [6.164, 0.975, 15.278], [5.356, 5.919, 14.852], [6.833, 3.85, 13.066], [2.626, 10.346, 10.857], [6.086, 9.003, 15.112], [9.493, 0.234, 12.286], [3.793, 2.542, 14.396], [4.25, 3.605, 15.997], [7.929, 2.258, 13.216], [5.663, 4.802, 16.198], [9.334, 6.39, 13.424]]}, "run_times": ["melt and quench of 2 cells with the learned potential PET-MAD, 64 runs (164 atoms): 1,999 to 5,488 s each on 4 vCPUs (AMD EPYC, Intel Xeon).", "r²SCAN relaxation, 128 runs (164 atoms): 104 to 896 s each on 16 vCPUs (AMD EPYC, Intel Xeon).", "HSE06 single point, 4 runs (164 atoms): 408 to 715 s each on 16 vCPUs (AMD EPYC, Intel Xeon)."]}